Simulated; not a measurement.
{"formula": "Rb2PdCrS4", "space_group": "Fddd", "property": "relaxed structure and formation energy", "method": {"name": "r²SCAN+rVV10", "program": "dft"}, "notes": ["A learned potential took the relaxation's first steps, and DFT finished it. No distortion of lower symmetry was looked for, except any that an order of spins or orbitals brings, so the crystal may be unstable against one.", "The hull is built from a list of measured and predicted phases of these elements, in the same method. Most of those were relaxed by a learned potential and then loosely by DFT, which in a few left the potential's cell as it was.", "In our tests the cohesive energies of 22 transition metals missed by 0.4 eV per atom on average, and a compound carries its elements' errors in proportion.", "Our list of phases has no other structure of this formula, so none was compared."], "caution": "Some of these results are doubtful; see the notes after them.", "values": {"formation_energy_eV_per_atom": -0.937, "energy_above_hull_meV_per_atom": 115, "cohesive_energy_eV_per_atom": 3.71, "band_gap_eV": 0.39, "gap_is_direct": false, "least_direct_gap_eV": 0.5, "density_g_per_cm3": 3.7, "volume_Å3_per_atom": 25.69, "magnetic_order": "none", "dimensions_of_bonding": 3, "is_polar": false, "nearest_neighbours_Å": {"Cr–S": 2.13, "Pd–S": 2.37, "Rb–S": 3.27}, "neighbours": {"Rb": "8 S at 3.27 to 3.58 Å", "Pd": "4 S at 2.37 Å and 2 Cr at 2.72 Å [PdS₄ tetrahedron, angles 98 to 116°]", "Cr": "4 S at 2.13 Å and 2 Pd at 2.72 Å [CrS₄ tetrahedron, angles 107 to 114°]", "S": "1 Cr at 2.13 Å, 1 Pd at 2.37 Å (Cr–S–Pd 74°) and 4 Rb at 3.27 to 3.58 Å"}, "shortest_distances_of_other_pairs_Å": {"Rb–Pd": 3.91, "Rb–Cr": 3.91}, "lowest_mixture_of_other_formulas": [{"formula": "RbCr3S5", "space_group": "C2/m", "share_of_atoms": 0.375, "formation_energy_eV_per_atom": -1.196, "structure_is_from": "the Materials Project"}, {"formula": "Rb2Pd3S4", "space_group": "Fddd", "share_of_atoms": 0.234, "formation_energy_eV_per_atom": -0.852, "structure_is_from": "the Materials Project"}, {"formula": "Rb2PdS2", "space_group": "Immm", "share_of_atoms": 0.234, "formation_energy_eV_per_atom": -1.072, "structure_is_by_analogy": true}, {"formula": "Rb2S3", "space_group": "Cmc2_1", "share_of_atoms": 0.156, "formation_energy_eV_per_atom": -0.976, "structure_is_from": "the Materials Project"}], "energy_above_that_mixture_meV_per_atom": 115}, "structure": {"origin_choice": 2, "cell": {"a": 5.445, "b": 13.255, "c": 22.777}, "sites": [["Rb", "16g", 0.125, 0.125, 0.4443], ["Pd", "8a", 0.125, 0.125, 0.125], ["Cr", "8b", 0.125, 0.125, 0.625], ["S", "32h", 0.0891, 0.2796, 0.9301]], "relaxed_in": "r²SCAN+rVV10", "before_relaxation": {"source": "a calculated one from the Alexandria database", "space_group": "Fddd", "origin_choice": 2, "cell": {"a": 5.494, "b": 13.631, "c": 23.618}, "sites": [["Rb", "16g", 0.125, 0.125, 0.4464], ["Pd", "8a", 0.125, 0.125, 0.125], ["Cr", "8b", 0.125, 0.125, 0.625], ["S", "32h", 0.0881, 0.2813, 0.9286]]}}, "notes_on_the_results": {"notes": ["With a gap as narrow as this crystal's, r²SCAN+rVV10 can put the wrong valley lowest, as it does in Ge.", "Through its 4 S, Pd shares edges with 2 Cr. Through its 4 S, Cr shares edges with 2 Pd. That count leaves out Rb.", "The formation energy is relative to bcc Rb, fcc Pd (ferromagnetic in r²SCAN+rVV10, unlike the real metal; the moments lower that metal by about 10 meV per Pd atom), antiferromagnetic bcc Cr and orthorhombic S₈.", "No lower state came from starting with parallel or opposed spins.", "The band gap is indirect, from a point near k = (0.51, 0.01, 0) to Γ. The least direct gap lies at a point near k = (0.46, 0, 0). Here k is in the reciprocal axes of the conventional cell.", "In r²SCAN+rVV10, a gap as narrow as this crystal's is often half the real one, or less."], "on_the_method": {"known_error": "On compounds with a large volume per atom in our tests, it missed measured formation enthalpies by 0.06 eV per atom and volumes by 1.7% on average. Its competing phases and elements may have used any of our builds. Put on one zero, their energies agreed within 0.13 meV per atom in nine of ten, but about one magnetic run in fifty ended in another state."}}, "run_times": {"relaxation_and_ground_state": ["The learned potential PET-OMat, first guess at the structure, which DFT may not use (16 atoms): 8 s on 4 vCPUs (AMD EPYC).", "r²SCAN+rVV10 single point, 2 runs (16 atoms): 18 s (20 k-points, spin-polarised) and 19 s (48 k-points, light settings) on 4 vCPUs.", "r²SCAN+rVV10 single point, 9 runs: from 6 s (16 atoms, 48 k-points, spin-polarised, light settings) to 3.5 min (32 atoms, 80 k-points, spin-polarised, light settings) on 16 vCPUs, summing to 10 min.", "r²SCAN+rVV10 relaxation (16 atoms, 48 k-points, 6 steps): 14 s on 16 vCPUs (Intel Xeon).", "r²SCAN+rVV10 single point with band energies, 3 runs (16 atoms, 81 k-points): from 11 s (bands at 34 k-points) to 18 s (bands at 33 k-points) on 16 vCPUs (Intel Xeon), summing to 41 s.", "Together these used 3.0 vCPU-hours."]}}